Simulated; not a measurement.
{"formula": "SiC", "space_group": "P6_3mc", "property": "point defect", "of": {"defect": "As on C's site", "site": ["C", "2b", "1/3", "2/3", 0.4381]}, "method": {"name": "r²SCAN supercell at one k-point, searched from several starting structures in PBEsol, corrected for its size, and set against HSE06's band edges, with the energies of the states that are stable or nearly so from a larger supercell of 184 atoms", "program": "VASP 6.6.1, with our DFT code for the band edges and the permittivity, and pydefect 0.10.1 for the correction", "known_error": "This sort of defect wasn't checked systematically, but donors' levels deeper than 0.1 eV were 0.4 eV from measured ones on average, and anion vacancies' 0.6 eV; formation energies were 0.5 eV off for Schottky and Frenkel pairs, nearly all in halides, and a like calculation of neutral oxygen vacancies was 0.8 eV off; those tests had no larger supercell."}, "notes": ["Only the nearest neighbours are listed, so longer bonds may be left out. An element's sites are numbered in the order in which the structure lists them. HSE06 often makes so wide a gap too narrow, by a few tenths of an eV or, in the widest, by over 2 eV, so levels may lie further from one edge or both than is given, and one just inside the true gap may be missed. The edges' error also passes into the formation energies of charged states, and of those with a shallow or localised carrier.", "The remaining notes are on the crystal's structure and ground state.", "A crystal with this formula and space group has been made, but this one began from another, predicted structure, and needn't have the same arrangement of atoms.", "The gap in r²SCAN is typically 20 to 30% too narrow, by our tests."], "caution": "Some of these results are doubtful; see the notes after them.", "structure": {"cell": {"a": 3.078, "c": 10.076}, "sites": [["Si", "2a", 0, 0, 0], ["Si", "2b", "1/3", "2/3", 0.2501], ["C", "2a", 0, 0, 0.1874], ["C", "2b", "1/3", "2/3", 0.4381]], "relaxed_in": "r²SCAN", "starting_structure": "a calculated one from the Alexandria database"}, "values": {"host_band_gap_eV": 3.14, "stable_charges": [1, 0], "further_charges_may_be_stable": true, "transition_levels": [{"charges": "+1/0", "above_valence_band_eV": 3.09, "below_conduction_band_eV": 0.05, "kind": "shallow donor"}], "formation_energy_with_fermi_level_at_valence_band_top_eV": {"+1": 1.27, "0": 4.36}, "formation_energy_with_fermi_level_in_mid_gap_eV": 2.84, "growth_for_these_energies": {"favours_the_defect": "most", "chemical_potentials_from_elements_at_0_K_eV": {"As": -0.09, "C": -0.44}, "in_equilibrium_with": ["solid SiAs (structure by analogy)"]}}, "measured": ["Measured on SiC (4H, P63mc): defect level below the conduction band 127 meV (for As, donor, cubic site).", "Measured on SiC (4H, P63mc): defect level below the conduction band 67 meV (for As, donor, hexagonal site, Hall effect).", "Measured on SiC (4H, P63mc): defect level below the conduction band 0.127 eV (for As, donor, cubic site).", "Measured on SiC (4H, P63mc): defect level below the conduction band 66.8 meV (for As, donor, hexagonal site)."], "ground_state": {"method": "r²SCAN", "program": "our DFT code", "energy_above_hull_meV_per_atom": 0, "magnetic_order": "none"}, "notes_on_the_results": {"notes": ["Charges from +1 to −1 were calculated, in a supercell of 96 atoms whose images lie 10.1 Å apart. There, at one mean-value k-point, away from Γ, VASP relaxed 22 defect structures with PBEsol, and then, with r²SCAN, the best at each charge that the defect held. A relaxation stops, often at its first step in the second functional, once it is predicted to gain under 4 meV more in the first or 8 meV in the second, and that gain is counted. One that runs out of steps may have up to 50 meV left. The size correction (after Kumagai and Oba) uses a static permittivity of 9.8 to 10.4 by axis. Each of two sites of C had its own search through the charges. The numbers here are for the site C2, on which the defect costs least in r²SCAN, to within 0.05 eV, at a charge of +1.", "Aligned by the mean electrostatic potential, HSE06's valence-band top lies 0.49 eV below r²SCAN's, and its conduction-band bottom 0.04 eV above r²SCAN's, whose gap is 2.61 eV with the supercell's settings. Unless it is said below, a deep level stays put while those edges move, so its depth changes by that edge's shift.", "With r²SCAN, VASP also relaxed the states that are stable or nearly so in a larger supercell, of 184 atoms whose images lie 13.0 Å apart, and corrected them likewise. That changed their energies by −0.04 eV at +1. The results include those changes, while the structures and any other state's energy are the first cell's. Counting from the valence-band top, the first cell alone gave (+1/0) shallow, about 0.049 eV from the conduction-band bottom by a hydrogen-like model.", "The level (+1/0) is shallow: no deeper state of its electron was found by a search that began in PBEsol, and a hydrogen-like model with a calculated band mass of 0.35 free-electron masses binds it by roughly 0.049 eV.", "At a charge of +1, it has 4 Si at 2.18 Å, where C had 4 Si at 1.89 Å.", "At a charge of −1 the extra electrons spread widely from each of the search's usual starting structures that settled in PBEsol, whose conduction band lies too low. So four distorted starting structures were relaxed again at a k-point where that band lies 0.77 eV higher. None gave a settled structure with those electrons localised in the gap. A DX centre isn't ruled out.", "The levels on the other site are only for information, and are from r²SCAN's energies in the first supercell, counted from HSE06's valence-band top. On C1 it costs 0.02 eV more in mid-gap, and has (+1/0) shallow, about 0.049 eV from the conduction-band bottom by a hydrogen-like model.", "The supercell's shape and volume were held, and the strain around this As reaches its images, so the formation energies may be too high or too low.", "The functionals r²SCAN and HSE06 agree that this defect can turn positive (a donor level), and that it is stable at a charge of +1 and 0. A level counts here however deep it is, and needn't dope the crystal. Further charges may be stable in each. The defect has no settled list of charges in DD-RSH-CAM. No level has a value in two of them. These results aren't independent: each hybrid starts from r²SCAN's structures and spins and tries no other charge, and r²SCAN takes HSE06's band edges.", "Across a series of dopants on C's site in this crystal, r²SCAN, HSE06 and DD-RSH-CAM mostly agree on the trend of the levels that all three give as values. Among 26 dopants, 612 pairs of those levels have the same charges and lie at least 5% of the gap apart in some functional, and all three put 551 of these pairs in the same order. That leaves out any level that one of them doesn't settle, on which they may agree less. On whether a dopant can turn positive, negative, both or neither anywhere in the gap, they agree for 20 of the 24 whose stable charges all three give."]}, "run_times": {"this_property": ["Our DFT code, r²SCAN single point (8 atoms, 192 k-points): 10 s on 4 vCPUs (Intel Xeon).", "Our DFT code, HSE06 single point with band energies (8 atoms, 192 k-points, bands at 2 k-points): 10 s on 16 vCPUs (Intel Xeon).", "Our DFT code, r²SCAN single point with band energies (8 atoms, 300 k-points, bands at 4 k-points): 7 s on 4 vCPUs (Intel Xeon).", "Our DFT code, r²SCAN DFPT Γ-point phonons, permittivity and Born charges with their ground state (8 atoms, 192 k-points, further k-points of its own for the field's response): 13 s on 16 vCPUs (Intel Xeon).", "pydefect, finite-size charge corrections, 21 runs: 2 to 4 s each on 4 vCPUs (AMD EPYC), summing to 57 s.", "Its runs, timed or not, include those on the perfect crystal, and any on an element, but not those behind its hull of competing phases."]}}